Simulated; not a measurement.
{"fragment": "MoO2I", "formula": "MoO2I", "face": "tetragonal MoSi₂(112)", "about": "Part of a network of reactions for the thermal atomic layer deposition of MoSi2 on itself. The slab was cut from the crystal at rev-vdW-DF2's lattice (a = 3.215, c = 7.867 Å), and is 8.3 Å thick, with its lowest 57% of atoms held and Si outermost. In rev-vdW-DF2 it had the lowest surface energy of 19 endings of 9 low-index faces that aren't polar, each in its smallest cell, at chemical potentials midway between those of the film's equilibria with its two neighbouring solids. In rev-vdW-DF2's tests of this slab with Cl, CO and an adatom, a finer k-mesh than the energies' moved an energy of adsorption by up to 0.02 eV (1.8%), a wider cell (where the site was the same) by 0.03 eV (2.3%), and more held layers by 0.09 eV (7.4%), where the percentages are of those energies' mean size. Its outer atoms shift off their symmetric places, in patterns that lie within 0.02 eV a cell of one another. The film is taken to be this form of the crystal, though it may grow in another, or be amorphous.", "method": "Plane-wave PAW DFT. rev-vdW-DF2 made the structures and vibrations, from starts that learned potentials proposed, and r²SCAN+rVV10, optB88-vdW and RPBE are single points on those structures. optB88-vdW is close kin to rev-vdW-DF2, so their agreement shows little, and RPBE has no dispersion, so it binds large fragments too weakly. A star marks what is adsorbed. Each fragment is alone in its cell on a clean face, where a film that grows is crowded and rough. Energies are electronic, with no zero-point energy unless they say so. The slab is Mo24Si60, with its lowest 48 atoms held, in a cell of 1.24 nm² by 25 Å, with a dipole correction. Its k-mesh is 2×2 shifted for structures and 3×3 for energies, which are extrapolated from a Gaussian smearing of 0.2 eV. Each energy had a search for lower electronic states. rev-vdW-DF2's also tested for a magnet, and the other methods have spin only where it found one. Free molecules and solids were relaxed in rev-vdW-DF2 too, in cells and meshes of their own, and each method has one cutoff for them and the slab. Atoms count as bonded within 1.22 times the sum of their covalent radii plus 0.1 Å, and hollows of different stacking aren't told apart. Wavenumbers are with the slab held still, so by the reduced mass the stretch of a bond to one of its atoms is too low, by up to about half where that atom is much the lighter.", "search": "The learned potential PET-MAD relaxed 112 starts, which were made by docking it at random sites. It then tried 64 changes to the lowest. Another learned potential relaxed 144 more starts. DFT relaxed 5 of the proposed structures.", "known_errors": ["Against 9 binding energies of H, O and small molecules on Ru, Rh and Ir, derived from measurements, the mean absolute error was 0.33 eV (29% of the mean size) in rev-vdW-DF2, 0.49 (43%) in r²SCAN+rVV10, 0.33 (29%) in optB88-vdW and 0.29 (25%) in RPBE. In rev-vdW-DF2, all of them were too strong. RPBE's error is mostly that of NH₃ and two alkanes, which it binds too weakly or not at all. In rev-vdW-DF2, 7 differences between them of over 0.2 eV (0.61 on average) were 25% off, and 100% had the right sign. So rev-vdW-DF2 missed our pass mark (0.2 eV and 25%, with differences under 50% off and 85% right in sign). Trends between faces are barely tested. No measured case had a halogen, a precursor or a large ligand, or was on Mo or a compound.", "In all 26 whole reactions that were checked against tabulated enthalpies (of metal halides, carbonyls and RuO₄), all four methods put the way from the gaseous precursor to the film too far uphill, by a mean 1.6 to 1.9 eV a molecule (47% to 57% of the mean size). Their spread doesn't show this error, and how it's shared among the steps is unknown.", "A random 75 early fragments were searched again, about three times as hard and from another seed. In rev-vdW-DF2 that found a state over 0.1 eV lower (3% of a mean formation energy) in 6 of them, by at most 0.8 eV. The larger ones among them had had about 50 to 65 starts on PET-MAD, where later ones have 112."], "first_starts_that_became_something_else_on_PET-MAD": {"MoO2* + I*": 13, "MoOI* + O*": 5, "MoO* + I* + O*": 2}, "adsorption_energy_eV": {"reaction": "MoO2I(g) → MoO2I*", "unpaired_electrons_in_the_gas": 1, "rev-vdW-DF2": -5.05, "r²SCAN+rVV10": -5.44, "optB88-vdW": -5.0, "RPBE": -3.71, "range": "1.73 eV, 36% of their mean size (0.44 eV without RPBE)", "signs": "agree"}, "formation_energy_eV": {"reaction": "Mo(solid) + HI(g) + 2 H2O(g) → MoO2I* + 2.5 H2(g)", "rev-vdW-DF2": -3.3, "r²SCAN+rVV10": -3.53, "optB88-vdW": -3.56, "RPBE": -2.45, "range": "1.11 eV, 35% of their mean size (0.26 eV without RPBE)", "signs": "agree"}, "desorption": {"about": "Whole, by detailed balance with an ideal gas, assuming that every collision sticks with no barrier, on 15 sites a nm². It may react sooner. The adsorbate's atoms vibrate harmonically on a rigid slab, with imaginary modes and those under 50 cm⁻¹ raised to that, which understates the entropy of what is loosely bound.", "°C": [200, 300, 400], "rev-vdW-DF2_zero_point_change_on_adsorbing_eV": 0.04, "free_energy_of_adsorption_at_10_Pa_eV": {"rev-vdW-DF2": [-3.52, -3.21, -2.91], "r²SCAN+rVV10": [-3.91, -3.6, -3.3], "optB88-vdW": [-3.47, -3.16, -2.86], "RPBE": [-2.18, -1.87, -1.57]}, "log10_rate_constant_per_s": {"rev-vdW-DF2": [-33.8, -24.6, -18.2], "r²SCAN+rVV10": [-37.9, -28.0, -21.0], "optB88-vdW": [-33.2, -24.1, -17.8], "RPBE": [-19.5, -12.8, -8.1], "range": [18.4, 15.2, 12.9], "range_without_RPBE": [4.7, 3.9, 3.2]}}, "in_rev-vdW-DF2": {"bonded": "Mo to 2 Mo and 5 Si; O to 1 Si (×2)", "bonds_to_the_slab_Å": {"Mo1–Si(s)": [2.56, 2.61, 2.71, 2.88, 2.88], "Mo1–Mo(s)": [3.28, 3.29], "O3–Si(s)": [1.68], "O4–Si(s)": [1.68]}, "own_bonds_Å": {"Mo1–I2": 2.77, "Mo1–O3": 1.94, "Mo1–O4": 1.93}, "bader_charge_e": -1.75, "bader_charges_e": {"Mo1": 1.21, "I2": -0.36, "O3": -1.3, "O4": -1.3}, "work_function_eV": {"clean": 4.58, "with_it": 5.14}, "d_band_centre_of_the_bonded_atoms_when_clean_eV": -0.28, "largest_move_of_a_slab_atom_Å": 0.46, "wavenumbers_cm-1": "21 41 98 117 157 199 210 262 507 528 587 603", "poses_and_their_eV_above_it_on_the_structures_mesh": [["Mo to 2 Mo and 5 Si; O to 1 Si (×2)", 0.0], ["Mo to 2 Mo and 5 Si; I to 1 Si; O to 1 Mo and 1 Si; O to 1 Si", 0.32], ["Mo to 2 Mo and 5 Si; I to 1 Si; O to 1 Si; O to 1 Mo and 1 Si", 0.43]], "structure_Å": "Mo1 0.00 0.00 0.91; I2 1.30 1.47 2.86; O3 -1.72 0.70 1.47; O4 0.73 -1.70 1.47; Si(s) -0.04 -0.04 -1.70; Mo(s) -0.78 2.40 -1.18; Mo(s) 2.41 -0.78 -1.18; Si(s) 1.59 1.55 -0.37; Si(s) -1.65 -1.65 -0.47; Si(s) -2.55 1.01 0.05; Si(s) 1.03 -2.55 0.05"}, "doubts": ["Some of these results are doubtful; see the notes after them."], "notes_on_the_results": {"doubts": ["It moves distant atoms of the slab by up to 0.41 Å, so its energy may include a change of the face itself."]}, "run_times": ["a search for a fragment's poses with the learned potential PET-MAD (88 atoms): 433 s on 16 vCPUs (AMD EPYC).", "relaxations with a learned potential, and not DFT (88 atoms): 20 s on one shared H100.", "rev-vdW-DF2 relaxation of a slab, 6 runs (84 to 88 atoms): 23 to 400 s each on 16 vCPUs (AMD EPYC, Intel Xeon).", "rev-vdW-DF2 single point on a slab, with a search for lower electronic states, 3 runs (84 to 88 atoms): 16 to 202 s each on 16 vCPUs (AMD EPYC).", "r²SCAN+rVV10 single point on a slab, with a search for lower electronic states, 2 runs (84 to 88 atoms): 92 to 109 s each on 16 vCPUs (AMD EPYC).", "optB88-vdW single point on a slab, with a search for lower electronic states, 2 runs (84 to 88 atoms): 29 to 33 s each on 16 vCPUs (AMD EPYC).", "RPBE single point on a slab, with a search for lower electronic states, 2 runs (84 to 88 atoms): 29 to 41 s each on 16 vCPUs (AMD EPYC).", "rev-vdW-DF2 force constants of an adsorbate by finite differences in the DFT code (88 atoms): 249 s on 16 vCPUs (AMD EPYC)."]}